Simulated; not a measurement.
{"formula": "KMnO2", "space_group": "P2_1/m", "property": "band gap and magnetic moments under pressure", "method": {"name": "r²SCAN+U (U = 1.7 eV on Mn), from cells of slightly less and more volume with the shape and atoms relaxed, at 0 K", "program": "dft", "known_error": "In our tests of r²SCAN on nine mostly stiff crystals without moments, the gap's dE/d ln V was on average 1.0 eV from the measured one and its dE/dP 7 meV per GPa, though a soft crystal's error per GPa can be many times that, and those tests say nothing of a magnet's slopes."}, "notes": ["The remaining notes are on the crystal's structure and ground state.", "In our tests on oxides, the gap in r²SCAN with a U missed measured ones by 0.5 eV on average, and was about as often too wide as too narrow.", "r²SCAN+U can choose the wrong magnetic order, or give one to a crystal that really has none."], "caution": "Some of these results are doubtful; see the notes after them.", "structure": {"cell": {"a": 6.239, "b": 11.32, "c": 10.107, "beta": 94.68}, "sites": [["K", "2e", 0.0767, 0.25, 0.178], ["K", "2e", 0.8325, 0.25, 0.5758], ["K", "4f", 0.0636, 0.6054, 0.1166], ["K", "4f", 0.1874, 0.0361, 0.4137], ["Mn", "2e", 0.3588, 0.25, 0.7201], ["Mn", "2e", 0.6214, 0.25, 0.272], ["Mn", "4f", 0.3637, 0.001, 0.7303], ["Mn", "4f", 0.4857, 0.1251, 0.0108], ["O", "2e", 0.2955, 0.25, 0.9452], ["O", "2e", 0.687, 0.25, 0.0547], ["O", "4f", 0.1646, 0.1213, 0.6691], ["O", "4f", 0.1921, 0.6276, 0.6587], ["O", "4f", 0.3078, 0.5018, 0.9424], ["O", "4f", 0.4235, 0.1222, 0.2289], ["O", "4f", 0.4318, 0.6263, 0.2666]], "relaxed_in": "r²SCAN+U (U = 1.7 eV on Mn)", "starting_structure": "a calculated one from the Materials Project"}, "values": {"gap_slope_with_pressure_meV_per_GPa": -3.7, "gap_slope_with_log_volume_eV": 0.22, "least_direct_gap_slope_with_log_volume_eV": -0.19, "log_moment_slope_with_log_volume": 0.11, "hydrostatic_bulk_modulus_GPa": 59.5}, "ground_state": {"method": "r²SCAN+U", "program": "dft", "energy_above_hull_meV_per_atom": 0, "band_gap_eV": 2.54, "magnetic_order": "ferrimagnetic"}, "notes_on_the_results": {"notes": ["With 2% less and more volume (steps of 0.02 in ln V), and the shape and atoms relaxed, in the same magnetic order, the pressure changes by +1.25 and −1.13 GPa, which is a bulk modulus of 59.5 GPa. Each 1% of volume changes a by 0.23%, b by 0.13% and c by 0.65%, and the angles too.", "The r²SCAN+U gap changes by −6 meV when squeezed and by +3 meV when stretched, so dE/d ln V is 0.22 eV and dE/dP is −3.7 meV per GPa. The two sides differ, so that slope is rough.", "The least direct gap changes by +2 meV when squeezed and by −6 meV when stretched, so its dE/d ln V is −0.19 eV and its dE/dP is 3.2 meV per GPa. The two sides differ, so that slope is rough.", "The integral of the spin density's size, which is 1.03 μB per atom, changes by −0.22% when squeezed and by +0.22% when stretched, so d ln m/d ln V is 0.11.", "A slope of under 1 eV in the volume is within the method's error, so even its sign is unsure.", "The remaining notes are on the crystal's structure and ground state.", "Its opposed Mn moments are equal, as in an antiferromagnet, and it counts as ferrimagnetic only because no symmetry relates their sites.", "In its magnetic order, a distortion shifts atoms by up to 0.02 Å, which is averaged out in the structure that is given."]}, "run_times": {"this_property": ["r²SCAN+U relaxation in a fixed cell, 7 runs (48 atoms, 60 k-points, spin-polarised): from 2.3 min (1 step) to 7.5 min (5 steps) on 16 vCPUs (Intel Xeon), summing to 37 min.", "r²SCAN+U single point with band energies, 3 runs (48 atoms, 60 k-points, spin-polarised): from 3.2 min (bands at 36 k-points) to 3.8 min (bands at 37 k-points) on 16 vCPUs (Intel Xeon), summing to 11 min.", "Together these used 13 vCPU-hours."]}}